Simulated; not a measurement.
{"property": "core-level binding energies and their shifts (XPS)", "surface": "bare Cu(110)", "species": "What this step leaves on the surface.", "step": "Dissociative adsorption, on bare Cu(110): NH₃ dissociates at a bond to H", "equation": "NH₃ → NH₂* + H*", "notation": "A star marks what is bound to the surface.", "molecules": ["NH₃, ammonia"], "structure_from": "r²SCAN+rVV10 in our DFT code relaxed it, after a search with a learned potential. In that functional the step's energy is -0.98 eV, where a negative one is downhill. That doesn't show that the step occurs, and the product may have lower forms.", "series": ["Core levels after a step on several surfaces: NH₃ dissociates at a bond to H, changing the surface", "Core levels after a step on bare Cu(110): HY dissociates at a bond to H, changing the molecule HY"], "slab": "The slab was cut from the bulk crystal, with 6 atomic layers. The lowest 2 are held at the bulk's places. Here its cell has 72 Cu, N and 3 H in all, on 1.08 nm², which makes 0.93 of the added species per nm².", "definition": "A binding energy is the energy that takes one electron out of that atom's core shell, with the other electrons relaxed and the nuclei held, as in the main line of an X-ray photoelectron spectrum (XPS). It counts from the Fermi level. For a shift from a gas, the clean face's work function is added. A shift is this line less the other, so that a positive one is a higher binding energy. Its initial-state part is the change in the depth of the shell's Kohn–Sham level without a hole, and its final-state part is the rest, which is negative where the hole is better screened. Satellites, multiplets and vibrations are left out.", "method": "Plane-wave PAW DFT in VASP 6.6.1, in r²SCAN, RPBE and PBEsol, all on that one structure, with a cutoff of 450 eV, real-space projectors, Gaussian smearing of 0.15 eV, a shifted 4×4 mesh, and the Coulomb kernel cut off across the vacuum. The PAW files are Cu, N_GW and H. Each energy is the difference of two self-consistent total energies, with and without the hole (ΔSCF). The hole is spherical and has no spin, and the rest of the core is frozen. The runs have no spin. The electron goes to the Fermi level. Our own classical correction, for a charge and its mirror image with the calculated dipole, takes out the repulsion of the hole's periodic images. Charges are Bader's, from critic2, and count the hole's own. They're only a rough guide to a shift, since a hole makes its atom's basin swell, and the border between two atoms of one element moves easily. So a species' gain of Bader electrons overstates what the hole draws from the slab, most of all where its atom is bonded to the surface. A bond here is a distance within about 0.4 Å of the sum of two covalent radii.", "scale": "The calculation gives only differences, so each functional is made to match one measured line of each element, which no shift depends on: N 1s at 405.52 eV in NH3 gas (as given by Jana and Herbert, 2023); Cu 2p3/2 at 932.7 eV from the Fermi level in copper (as given by the X-Ray Data Booklet).", "known_errors": "Our lab check was on faces of metals, clean and with atoms or small molecules. r²SCAN missed 19 measured shifts of the substrate's own top atoms by 0.07 eV on average, or 20% of their mean size (RPBE by 0.06 eV and PBEsol by 0.06 eV), and by 0.1 at most, and had the right sign in 15 of the 15 of 0.2 eV or more. It missed 34 binding energies by 0.20 eV on average, or 0.05% (RPBE by 0.26 eV and PBEsol by 0.27 eV), and by 0.7 at most. In a change of those from one species or surface to another it missed by 0.29 eV, or 23% of the changes' mean size. That met our own marks. On the molecules by which we chose the PAW files, r²SCAN's shifts differed on average from those of all-electron PySCF, whose whole core relaxes, by 0.04 eV for N (1%; 8 molecules; 0.02 eV in the final-state part alone) and 0.09 eV for Cu (16%; 3 molecules; 0.10 eV in the final-state part alone). In tests on Al, Cu or Ru, a line moved by 0.02 eV on average and 0.07 at most with the holes twice as far apart, at the same coverage (6 holes, in PBEsol); by 0.01 eV on average and 0.02 at most with a finer k-mesh (6 holes, in PBEsol); by 0.04 eV on average and 0.14 at most with a cutoff of 600 eV and exact projectors (6 holes, in r²SCAN). At the top of a tall species the holes' distance moved one by 0.11 eV. No thicker slab of a metal was tested. No shift of a surface species from a free molecule was checked against measurements, and such a one also has the error of the face's vacuum level. The lines are for this coverage, and include the field of the species in the other cells. In three PBEsol tests outside metals, a quarter of the coverage moved a line by 0.14 to 0.37 eV, or 14 to 27% of the species' change to the vacuum level. A line also depends on its structure: bonds 0.02 Å shorter moved one molecule's Hf 4f by 0.22 eV.", "substrate": {"about": "Its own lines are of a hole in a supercell of 64 atoms of the bulk crystal, at the slab's calculated lattice. The scales' crystals have lattices of their own, so even a pure metal's line can differ a little from the one that sets its scale.", "binding_energy_eV": {"Cu 2p3/2": {"r²SCAN": 932.8, "RPBE": 932.81, "PBEsol": 932.81}}, "clean_face's_work_function_eV": {"r²SCAN": 4.47, "RPBE": 4.26, "PBEsol": 4.56}, "work_function_with_the_species_in_r²SCAN_eV": 4.34}, "lines": [{"line": "N 1s", "atom": "N1", "which_is": "N in NH2, bonded to 2 H, and to 2 Cu of the surface", "atoms_like_it_with_itself": 1, "bond_lengths_ang": {"H": [1.01, 1.01], "surface Cu": [1.93, 1.93]}, "height_over_the_clean_face's_outermost_heavy_atom_ang": 1.6, "binding_energy_eV": {"r²SCAN": 397.56, "RPBE": 397.63, "PBEsol": 397.69}, "shifts": [{"from": "free NH3's N bonded to 3 H", "eV": {"r²SCAN": -3.49, "RPBE": -3.62, "PBEsol": -3.27}, "initial-state_part_in_r²SCAN_eV": 0.73, "final-state_part_in_r²SCAN_eV": -4.22}], "in_r²SCAN": {"bader_charge_without_and_with_the_hole_e": [-1.25, -1.26], "species'_gain_of_bader_electrons_with_the_hole": 0.52, "correction_for_the_hole's_images_already_included_eV": -0.02}}, {"line": "Cu 2p3/2", "atom": "Cu2", "which_is": "surface Cu bonded to 7 Cu, and to N of the species", "atoms_like_it_with_itself": 2, "bond_lengths_ang": {"Cu": "2.49 to 2.57", "species N": [1.93]}, "height_over_the_clean_face's_outermost_heavy_atom_ang": 0.1, "binding_energy_eV": {"r²SCAN": 932.3, "RPBE": 932.33, "PBEsol": 932.33}, "shifts": [{"from": "the substrate's own line", "eV": {"r²SCAN": -0.5, "RPBE": -0.48, "PBEsol": -0.48}, "initial-state_part_in_r²SCAN_eV": -0.43, "final-state_part_in_r²SCAN_eV": -0.07}], "in_r²SCAN": {"bader_charge_without_and_with_the_hole_e": [0.23, 0.71], "correction_for_the_hole's_images_already_included_eV": 0.0}}, {"line": "Cu 2p3/2", "atom": "Cu3", "which_is": "surface Cu bonded to H and 7 Cu", "atoms_like_it_with_itself": 2, "bond_lengths_ang": {"H": [1.64], "Cu": "2.45 to 2.54"}, "height_over_the_clean_face's_outermost_heavy_atom_ang": 0.1, "binding_energy_eV": {"r²SCAN": 932.57, "RPBE": 932.59, "PBEsol": 932.59}, "shifts": [{"from": "the substrate's own line", "eV": {"r²SCAN": -0.23, "RPBE": -0.22, "PBEsol": -0.22}, "initial-state_part_in_r²SCAN_eV": -0.33, "final-state_part_in_r²SCAN_eV": 0.1}], "in_r²SCAN": {"bader_charge_without_and_with_the_hole_e": [0.11, 0.58], "correction_for_the_hole's_images_already_included_eV": 0.0}}], "agreement_of_the_functionals": {"shifts_whose_sign_they_agree_on": 3, "shifts_whose_sign_they_disagree_on": 0, "their_mean_span": "0.13 eV, or 9% of the shifts' mean size"}, "clean_face's_top_atoms'_binding_energies_in_r²SCAN_eV": ["Cu bonded to 7 Cu, 0.0 Å deep: 932.38", "Cu bonded to 11 Cu, 1.1 Å deep: 932.71", "Cu bonded to 12 Cu, 2.5 Å deep: 932.77"], "structure": {"about": "In Å, with z along the outward normal. The atoms with lines are numbered, and the rest of the species and the slab's nearest atoms follow.", "cell_ang": [[10.07, 0.0, 0.0], [0.0, 10.681, 0.0], [0.0, 0.0, 19.0]], "atoms": ["N1 0.00 0.00 0.00", "Cu2 1.29 0.11 -1.44", "Cu3 1.23 -3.46 -1.50", "H 0.00 -0.87 0.51", "H 0.00 0.77 0.66", "H 0.00 -3.30 -0.42", "Cu -1.29 0.11 -1.44", "Cu -1.23 -3.46 -1.50", "Cu 2.52 1.87 -2.69", "Cu 2.51 -5.23 -2.69", "Cu 1.26 -3.46 -3.99", "Cu 0.00 -5.26 -2.72", "Cu 0.00 -1.67 -2.74", "Cu 2.51 -1.68 -2.69", "Cu 3.78 0.10 -1.57", "Cu 1.27 0.10 -3.96", "Cu 0.00 1.88 -2.72", "Cu 3.77 -3.46 -1.56", "Cu -1.26 -3.46 -3.99", "Cu 1.26 -7.02 -1.57", "Cu 3.78 -3.46 -4.00", "Cu 3.78 0.10 -4.00", "Cu -1.27 0.10 -3.96"]}, "run_times": ["the ground state of a slab in VASP, in PBEsol and then RPBE and then r²SCAN (76 atoms): 2,039 s on 16 vCPUs (AMD EPYC).", "a core hole of a slab in VASP, in PBEsol and then RPBE and then r²SCAN, 3 runs (76 atoms): 1,795 to 1,890 s each on 16 vCPUs (Intel Xeon)."]}